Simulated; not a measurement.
{"film": "amorphous InGaZnO₄ (cooled at 3 K/ps)", "defect": "one H in an oxygen vacancy", "method": "Plane-wave PAW DFT in VASP 6.6.1, with the potentials In_d, Ga_d_GW, Zn, O and H, at 450 eV, in a periodic amorphous cell of about 72 metal atoms, made self-consistent at the one k-point (¼, ¼, ¼). Each run begins with a rough one in PBEsol, which in a charged cell gives a BRMIX warning, as it starts from neutral atoms. Every run is a single point at a structure that r²SCAN relaxed in our DFT code, in a cell that a learned potential had quenched. A defect's structure is a minimum from a search about one site. It needn't be the lowest there, nor its charge the stable one. The cell has one defect for about 100 O, and a uniform background cancels any charge. Its O are matched to the perfect film's by the least movement, which also names any vacant site, and a distance from the defect is from the nearest of that site and its H. r²SCAN and LAK are meta-GGAs, and HSE06 is a screened hybrid. A shift is a core electron's binding energy, as XPS sees it, less its element's mean in the perfect cell. An initial-state shift has no hole, and is that of the depth of r²SCAN's 1s level, for the metals too. A shift with the hole comes from the cost in total energy of taking an electron from one atom's O 1s, In 3d, Ga 2p or Zn 2p shell and out of the cell, while the valence electrons relax, without spin, and the atoms and the other core electrons are held. That cost less the 1s level's depth is set against its mean over eight O, or two atoms of that metal, drawn at random from the perfect cell, and the difference is added to the initial-state shift. A defect's cell is aligned with the perfect one on the levels of the half of the atoms that lie furthest from the defect. The atoms described are any hydroxyl's O, the nearest metal to any H on metal and, where electrons are trapped, the nearby metal or pair of metals whose spheres gain most s electrons in r²SCAN. Beside an H, those must also match the metals that hold the electrons in our DFT code. If that leaves no O or no metal, the most changed one is added, which is that within 4 Å whose 1s level the defect moves most, up or down. In, Ga and Zn count as bonded to O within 2.65, 2.35 and 2.5 Å, and to H within 2.45, 2.2 and 2.25, and H to O within 1.3.", "film's_making": "The film is modelled by 8 cubic, periodic and stoichiometric cells of 168 atoms, with no surface and no hydrogen of their own. A learned potential cooled each from a melt, at 3 K/ps from 1,900 to 700 K, at no pressure. r²SCAN relaxed the cells to zero pressure, though a cube keeps a shear stress of about 1 GPa, and aged them: it put a vacancy (neutral, and +2) or a proton at each O, or a hydride beside each metal atom, relaxed, undid that and relaxed again, and kept any form that was over 0.04 eV lower with no O–O or metal–metal bond. A wider search can still find lower ones. A sputtered or ALD film isn't made so, and its structure may differ.", "known_errors": "An initial-state shift can have the wrong sign beside a defect: in our first 450 or so defects, r²SCAN's hole added 0.4 to 1.0 eV at a hydroxyl, and took 0.3 to 1.0 eV from a metal with trapped electrons, 0.2 ± 0.1 from a hydride's metal and 0.1 ± 0.2 from an O beside a vacancy. Beside a charged defect that was alone, with no free carriers, the shifts would be roughly 0.2 eV higher for each positive charge and lower for each negative one, which can be 100% of them, and that isn't added. The few drawn atoms leave the zero of the shifts with a hole unsure by about 0.04 eV, or 8% of a shift of 0.5 eV. In five defects' cells, a cutoff of 600 eV or four k-points moved r²SCAN's shifts by at most 0.01 eV, or 2% of their mean size. Between gases, such shifts were within about 5% of those of PySCF with all electrons, though each metal had only two or three gases. No larger cell was tried, and no second code has repeated a film.", "lab_check": "Against hydroxyls' measured O 1s shifts in eight crystalline hydroxides and oxyhydroxides, r²SCAN's were 14% (0.16 eV) off on average, mostly too small, which passes our bar of 25%. LAK's and HSE06's were 12% off. In amorphous InGaZnO₄, ZnGa₂O₄ and ZnAl₂O₄, seven separations of O 1s from a metal's line, less the same in that metal's own oxide, were 92% (0.23 eV) off in r²SCAN, which misses that bar, though the sources themselves scatter by 0.1 to 0.3 eV. The shifts of metal–metal bonds in GaSe and InSe had the right sign and were 33% too small, but are too few for a test. No shift at a vacancy or a hydride was checked.", "series": "XPS shifts: single H atoms in oxygen vacancies in amorphous InGaZnO₄ (cooled at 3 K/ps)", "cell": {"name": "cell 6, site 91", "atoms_with_no_defect": "In24 Ga24 Zn24 O96", "side_Å": 12.9, "film's_density_g/cm³": 5.88}, "charge": "−1", "hydrogen_is": "H on metal", "metals_about_the_vacant_site_in_the_perfect_film": "InGaZn", "atoms_within_4_Å_of_the_defect_or_described_below,_by_their_numbers_in_this_cell,_xyz_in_Å": "the vacant site: 0.97 1.10 1.29; H 167: 0.00 0.00 0.00; Ga 24: 1.75 -0.01 2.06; Zn 71: 1.15 0.84 -0.63; In 19: 0.09 1.96 2.71; O 133: 2.88 1.58 -0.27; O 94: 0.59 -1.57 1.94; In 0: 1.47 -2.14 0.10; O 106: -2.26 0.19 -1.44; O 135: 2.25 -0.81 -1.35; O 132: 0.35 1.42 -2.33; Ga 35: -0.94 0.17 -2.72; O 120: 3.16 0.42 3.24; O 100: 3.14 -1.00 1.11; O 131: 1.96 4.03 0.96; Ga 45: 3.46 3.00 0.68; Zn 55: -2.73 1.72 -0.38; O 103: -0.01 -3.15 -0.90; O 83: -1.82 2.99 0.72; O 121: -0.03 -1.39 -3.21; O 111: 1.40 2.74 4.36; O 110: 0.40 0.13 4.61; O 104: -1.94 1.38 3.23; O 112: -0.37 4.12 2.79; Zn 53: -1.19 -2.92 1.98; Ga 42: -3.51 -1.10 -0.89; Ga 36: 1.83 -1.46 -3.01; Zn 69: -3.02 -0.40 2.33; In 9: 4.21 -0.13 -0.60; O 85: 4.38 2.82 2.32", "about_this_form": ["Its H is bonded as at charge +1, and metals nearby trap the two further electrons. Except in Ga-rich films with no In, such forms nearly always lie over their site's form at +1 in HSE06, even with the Fermi level at the conduction edge.", "The film doesn't go back once this defect is undone, so its changes include a lasting rearrangement."], "atoms": [{"line": "O 1s of atom 104", "is": "the most changed O within 4 Å", "neighbours_(and_how_many_O_each_metal_has)": "Zn at 1.97 Å (4 O), In at 2.15 Å (5 O), In at 2.18 Å (3 O), Zn at 2.27 Å (5 O)", "from_the_defect_Å": 3.51, "in_the_perfect_film": "Zn at 1.88 Å (3 O), In at 2.11 Å (5 O), In at 2.17 Å (5 O), Zn at 2.43 Å (5 O)", "moved_from_there_Å": 0.08, "initial-state_shift_in_r²SCAN_eV": -0.2, "of_which_the_change_from_the_perfect_film_eV": -0.47, "shift_with_the_hole_eV": {"r²SCAN": -0.53, "LAK": -0.56, "HSE06": -0.54}}, {"line": "Zn 2p of atom 71", "is": "the nearest metal to an H on metal", "neighbours": "O at 1.91, 1.96 and 2.11 Å; H at 1.56 Å; nearest metal Ga at 2.88 Å", "from_the_defect_Å": 1.56, "in_the_perfect_film": "O at 1.90, 1.93, 1.96 and 2.11 Å; nearest metal In at 3.17 Å", "moved_from_there_Å": 0.34, "initial-state_shift_in_r²SCAN_eV": 0.54, "of_which_the_change_from_the_perfect_film_eV": 0.46, "shift_with_the_hole_eV": {"r²SCAN": -0.05, "LAK": -0.1, "HSE06": -0.12}}, {"line": "In 3d of atom 19", "is": "a metal with a share of the trapped electrons", "neighbours": "O at 2.18, 2.21 and 2.24 Å; nearest metal Ga at 2.66 Å", "from_the_defect_Å": 1.88, "in_the_perfect_film": "O at 2.05, 2.11, 2.16, 2.16 and 2.36 Å; nearest metal Ga at 3.03 Å", "moved_from_there_Å": 0.19, "s_electrons_gained_in_r²SCAN": 0.18, "initial-state_shift_in_r²SCAN_eV": 0.32, "of_which_the_change_from_the_perfect_film_eV": -0.02, "shift_with_the_hole_eV": {"r²SCAN": -0.23, "LAK": -0.2, "HSE06": -0.26}}, {"line": "Ga 2p of atom 24", "is": "a metal with a share of the trapped electrons", "neighbours": "O at 1.89, 1.95 and 1.95 Å; nearest metal In at 2.66 Å", "from_the_defect_Å": 1.56, "in_the_perfect_film": "O at 1.88, 1.89, 1.96, 1.96 and 2.04 Å; nearest metal In at 2.95 Å", "moved_from_there_Å": 0.34, "s_electrons_gained_in_r²SCAN": 0.12, "initial-state_shift_in_r²SCAN_eV": 0.48, "of_which_the_change_from_the_perfect_film_eV": 0.59, "shift_with_the_hole_eV": {"r²SCAN": -0.15, "LAK": -0.17, "HSE06": -0.16}}], "other_atoms_within_4_Å": {"columns": "the atom (and its neighbours), its distance from the defect in Å, its initial-state shift in r²SCAN, and the change in that from the perfect film, in eV", "rows": ["O 133 (InGaZn) 2.51 -0.16 0.02", "O 94 (In2GaZn) 2.57 -0.40 0.12", "In 0 (5 O) 2.60 -0.37 0.15", "O 106 (Ga2Zn) 2.69 0.65 -0.14", "O 135 (In2GaZn) 2.74 -0.16 -0.31", "O 132 (InGaZn) 2.75 0.30 -0.22", "Ga 35 (4 O) 2.89 0.36 -0.07", "O 120 (InGa2) 3.00 -0.12 0.29", "O 100 (In3Ga) 3.03 -0.21 0.00", "O 131 (Ga2Zn) 3.11 0.07 0.03", "Ga 45 (4 O) 3.19 0.11 -0.04", "Zn 55 (4 O) 3.25 0.17 -0.03", "O 103 (In3) 3.28 -0.22 0.07", "O 83 (InGaZn) 3.42 0.15 -0.04", "O 121 (InGa2) 3.50 0.57 -0.04", "O 111 (In3Zn) 3.50 -0.28 -0.30", "O 110 (In2Zn, was In3Ga) 3.50 -0.33 -0.39", "O 112 (InGa2) 3.63 0.37 -0.13", "Zn 53 (4 O) 3.72 0.50 0.24", "Ga 42 (4 O) 3.78 0.20 -0.01", "Ga 36 (4 O) 3.81 0.16 -0.13", "Zn 69 (5 O) 3.84 0.13 -0.04", "In 9 (6 O) 3.95 -0.35 -0.20", "O 85 (Ga2Zn2) 3.95 0.72 0.04"]}, "initial-state_shifts_in_r²SCAN_of_the_cell's_95_O": {"mean_change_from_the_perfect_film_of_the_16_within_4_Å_eV": -0.09, "greatest_eV": {"here": 0.92, "at_the_same_sites_in_the_perfect_film": 0.91}, "number_over_+0.8_eV": {"here": 1, "at_the_same_sites_in_the_perfect_film": 2}}, "rough_addition_to_the_shifts_beside_the_defect_if_it_were_alone,_with_no_background_or_free_carriers,_as_a_point_charge_in_the_film's_calculated_static_permittivity_eV": -0.2, "mean_seconds_for_one_hole_on_16_vCPUs,_with_the_last_two_starting_from_r²SCAN's_orbitals": {"the start in PBEsol": 247, "r²SCAN": 423, "LAK": 518, "HSE06": 2602}, "run_times": ["r²SCAN ground state, with core levels and field gradients, in VASP, 2 runs (168 atoms): 799 to 840 s each on 16 vCPUs (AMD EPYC).", "single points with a core hole in r²SCAN, then LAK, then HSE06, in VASP, 4 runs (168 atoms): 3,562 to 3,910 s each on 16 vCPUs (AMD EPYC, Intel Xeon).", "LAK ground state, with core levels and field gradients, in VASP (168 atoms): 943 s on 16 vCPUs (Intel Xeon).", "HSE06 ground state, with core levels and field gradients, in VASP (168 atoms): 3,428 s on 16 vCPUs (AMD EPYC)."]}